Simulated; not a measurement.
{"formula": "SrP3N6H", "space_group": "P2_1/c", "property": "effective masses", "method": {"name": "r²SCAN without spin–orbit coupling or phonons, as the bare bands' conductivity masses, averaged over each edge's carriers at 300 K", "program": "The DFT code and BoltzTraP2 26.3.1", "known_error": "We have no test on bands as narrow as its holes', whose masses depend strongly on the functional, and whose real carriers often hop as small polarons, while in our tests the electrons' masses of 12 semiconductors were 8% off HSE06's."}, "notes": ["A carrier's mass is the harmonic mean over directions.", "The distance to the next band is the least at one k-point, among the states within 0.1 eV of the edge.", "Coordinates of k are in the reciprocal axes of the conventional cell.", "The remaining notes are on the crystal's structure and ground state.", "The gap in r²SCAN is typically 20 to 30% too narrow, by our tests."], "values": {"electron_mass_mₑ": 1.1, "electron_masses_by_direction_mₑ": {"along b": 0.84, "at 7° from the normal to the bc plane": 0.97, "at 7° from c": 2.0}, "electron_density_of_states_mass_mₑ": 1.5, "effective_density_of_conduction_states_at_300_K_per_cm3": 4.5e+19, "conduction_bottom_at": "Γ", "distance_to_the_next_conduction_band_eV": 0.0, "hole_mass_mₑ": 5.1, "hole_masses_by_direction_mₑ": {"at 19° from [101]": 3.0, "along b": 5.0, "at 28° from [10−1]": 16}, "hole_density_of_states_mass_mₑ": 9.3, "effective_density_of_valence_states_at_300_K_per_cm3": 7.1e+20, "valence_top_at": "zone-boundary point k = (0.5, 0, 0)", "distance_to_the_next_valence_band_eV": 0.0}, "structure": {"cell": {"a": 5.035, "b": 8.188, "c": 12.733, "beta": 101.86}, "sites": [["Sr", "4e", 0.145, 0.0939, 0.3625], ["P", "4e", 0.2704, 0.7225, 0.47], ["P", "4e", 0.2952, 0.2263, 0.6383], ["P", "4e", 0.455, 0.051, 0.8418], ["N", "4e", 0.0287, 0.2026, 0.5416], ["N", "4e", 0.2409, 0.1119, 0.7362], ["N", "4e", 0.2447, 0.5375, 0.4123], ["N", "4e", 0.3288, 0.084, 0.1778], ["N", "4e", 0.406, 0.712, 0.5966], ["N", "4e", 0.4467, 0.6618, 0.9074], ["H", "4e", 0.0449, 0.505, 0.3877]], "relaxed_in": "r²SCAN", "starting_structure": "a calculated one from the Open Quantum Materials Database"}, "ground_state": {"method": "r²SCAN", "program": "dft", "energy_above_hull_meV_per_atom": 0, "magnetic_order": "none"}, "notes_on_the_results": {"notes": ["The valence band comes within 0.02 eV of its top at Γ too."]}, "run_times": {"this_property": ["r²SCAN single point with band energies, 7 runs (44 atoms, 24 k-points): from 15 s (bands at 2 k-points) to 2.3 min (bands at 320 k-points) on 16 vCPUs (Intel Xeon), summing to 7.0 min.", "BoltzTraP2, band interpolation and Boltzmann transport (44 atoms, 9 bands, 564 irreducible k-points): 19 s on 4 vCPUs (Intel Xeon).", "Together these used 1.9 vCPU-hours."]}}